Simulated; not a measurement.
{"formula": "Pd5GaP", "space_group": "P4/mmm", "property": "relaxed structure and formation energy", "method": {"name": "r²SCAN", "program": "dft", "known_error": "On alloys and other crystals with few anions or none in our tests, it missed measured formation enthalpies by 0.05 eV per atom and volumes by 1.5% on average."}, "notes": ["A learned potential took the relaxation's first steps, and DFT finished it. No distortion of lower symmetry was looked for, except any that an order of spins or orbitals brings, so the crystal may be unstable against one.", "The hull is built from a list of measured and predicted phases of these elements, in the same method. Most of those were relaxed by a learned potential and then loosely by DFT, which in a few left the potential's cell as it was.", "In our tests the cohesive energies of 22 transition metals missed by 0.4 eV per atom on average, and a compound carries its elements' errors in proportion.", "The states at the Fermi level are averaged over about 0.1 eV.", "A label such as Pd1 counts that element's sites, in the structure's order.", "Our list of phases has no other structure of this formula, so none was compared."], "structure": {"cell": {"a": 3.897, "c": 6.802}, "sites": [["Pd", "1a", 0, 0, 0], ["Pd", "4i", 0, 0.5, 0.2911], ["Ga", "1c", 0.5, 0.5, 0], ["P", "1b", 0, 0, 0.5]], "relaxed_in": "r²SCAN", "before_relaxation": {"source": "a calculated one from the Materials Project", "space_group": "P4/mmm", "cell": {"a": 3.903, "c": 6.797}, "sites": [["Pd", "1a", 0, 0, 0], ["Pd", "4i", 0, 0.5, 0.291], ["Ga", "1c", 0.5, 0.5, 0], ["P", "1b", 0, 0, 0.5]]}}, "values": {"formation_energy_eV_per_atom": -0.585, "energy_above_hull_meV_per_atom": 0, "cohesive_energy_eV_per_atom": 4.4, "band_gap_eV": 0.0, "states_at_fermi_level_per_eV_per_atom": 0.12, "unenhanced_sommerfeld_coefficient_mJ_per_K2_per_mol_of_atoms": 0.27, "density_g_per_cm3": 10.17, "volume_Å3_per_atom": 14.75, "magnetic_order": "none", "dimensions_of_bonding": 3, "is_polar": false, "nearest_neighbours_Å": {"Pd–P": 2.41, "Pd–Ga": 2.76}, "neighbours": {"Pd1": "4 Ga at 2.76 Å and 8 Pd at 2.78 Å [cuboctahedron]", "Pd2": "2 P at 2.41 Å (108° apart), 7 Pd (4 at 2.76, 2 at 2.78 and 1 at 2.84 Å) and 2 Ga at 2.78 Å", "Ga": "12 Pd (4 at 2.76 and 8 at 2.78 Å) [cuboctahedron]", "P": "8 Pd at 2.41 Å [PPd₈ cube]"}, "shortest_distances_of_other_pairs_Å": {"Ga–Ga": 3.9}, "lowest_mixture_of_other_formulas": [{"formula": "Pd3P", "space_group": "Pnma", "share_of_atoms": 0.571, "formation_energy_eV_per_atom": -0.509, "structure_is_from": "the Materials Project"}, {"formula": "Pd2Ga", "space_group": "Pnma", "share_of_atoms": 0.429, "formation_energy_eV_per_atom": -0.645, "structure_is_from": "the Materials Project"}], "energy_above_that_mixture_meV_per_atom": -18}, "notes_on_the_results": {"notes": ["The formation energy is relative to fcc Pd (ferromagnetic in r²SCAN, unlike the real metal; the moments lower it by about 10 meV per atom), α-Ga and black P (measured enthalpies start from red P or else from white P, which lies higher).", "The relaxed crystal is itself among the listed phases, one from the Materials Project, and the Materials Project or the COD lists a sample in its space group.", "No lower state came from starting with parallel spins.", "Its electrons could fill whole bands, but these overlap the next by at least 1.88 eV."]}, "run_times": {"relaxation_and_ground_state": ["r²SCAN single point, 5 runs (7 atoms): from 10 s (294 k-points, light settings) to 38 s (294 k-points, spin-polarised, light settings) on 4 vCPUs (Intel Xeon), summing to 1.8 min.", "r²SCAN relaxation (7 atoms, 384 k-points, 4 steps): 43 s on 4 vCPUs (Intel Xeon).", "r²SCAN single point with band energies (7 atoms, 392 k-points, bands at 205 k-points): 24 s on 4 vCPUs (Intel Xeon).", "Together these used 11 vCPU-minutes."]}}